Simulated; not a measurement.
{"step": "CH3CH* → CH3C* + H*", "face": "γ-TiAl(110)", "about": "Part of a network of reactions for the thermal atomic layer deposition of TiAl on itself. The slab was cut from the crystal at rev-vdW-DF2's lattice (a = 2.808, c = 4.064 Å), and is 8.4 Å thick, with its lowest 57% of atoms held and Al outermost. Its indices are those of the usual four-atom cell, whose a is √2 times that one. In rev-vdW-DF2 it had the lowest surface energy, by only 1 to 3%, of 8 endings of 5 low-index faces that aren't polar, each in its smallest cell, at chemical potentials midway between those of the film's equilibria with its two neighbouring solids. In rev-vdW-DF2's tests of this slab with Cl, CO and an adatom, a finer k-mesh than the energies' moved an energy of adsorption by up to 0.02 eV (1.3%), a wider cell (where the site was the same) by 0.02 eV (1.4%), and more held layers by 0.09 eV (6.0%), where the percentages are of those energies' mean size. The film is taken to be this form of the crystal, though it may grow in another, or be amorphous. The clean slab has no moment in rev-vdW-DF2, but r²SCAN+rVV10 has a magnetic state that is 5 meV an atom lower, which isn't used.", "method": "Plane-wave PAW DFT in our DFT code. rev-vdW-DF2 made the structures and vibrations, from starts that learned potentials proposed, and r²SCAN+rVV10, optB88-vdW and RPBE are single points on those structures. optB88-vdW is close kin to rev-vdW-DF2, so their agreement shows little, and RPBE has no dispersion, so it binds large fragments too weakly. A star marks what is adsorbed. Each fragment is alone in its cell on a clean face, where a film that grows is crowded and rough. Energies are electronic, with no zero-point energy unless they say so. The slab is Al48Ti36, with its lowest 48 atoms held, in a cell of 1.37 nm² by 25 Å, with a dipole correction. Its k-mesh is 2×2 shifted for structures and 3×3 for energies, which are extrapolated from a Gaussian smearing of 0.2 eV. Each energy had a search for lower electronic states. rev-vdW-DF2's also tested for a magnet, and the other methods have spin only where it found one. Wavenumbers are with the slab held still, so by the reduced mass the stretch of a bond to one of its atoms is too low, by up to about half where that atom is much the lighter. Reactants and products are each at their lowest found, and apart, from runs that aren't among those timed here. Atoms count as bonded within 1.22 times the sum of their covalent radii plus 0.1 Å, and hollows of different stacking aren't told apart.", "search": "The learned potential PET-MAD began 18 scans and 40 guesses with the bonds half made, and refined the lowest, which it also tried at 24 other places. Another learned potential climbed from 32 copies of the lowest tops. DFT tried 2 of the lowest paths, and a lower one may exist. Moves between sites and conformers are taken to be faster than the step. One calculator jumped between all these structures, which is the likely cause of any warning on its trajectory's energy.", "known_errors": ["Against 15 barriers of small molecules on Ru, Rh, Ir and NiAl, derived from measurements (three are those of functionals that match molecular beams, one of them RPBE), the mean absolute error was 0.41 eV (46% of the mean size) in rev-vdW-DF2, 0.50 (55%) in r²SCAN+rVV10, 0.35 (39%) in optB88-vdW and 0.16 (18%) in RPBE. On average rev-vdW-DF2 put the 7 from the gas 0.56 eV (77%) too low, the 5 splittings on the surface 0.29 eV (31%) too low and the 3 recombinations 0.28 eV (22%) too high. In rev-vdW-DF2, 29 differences between them of over 0.2 eV (0.87 on average) were 58% off, and 86% had the right sign. So rev-vdW-DF2 missed our pass mark (0.2 eV and 25%, with differences under 50% off and 85% right in sign). RPBE met it. Trends between faces are barely tested. No measured case had a halogen, a precursor or a large ligand, or was on Mo or a silicide.", "A random 162 steps were searched again on PET-MAD alone, about three times as hard and from another seed. In rev-vdW-DF2 its top was over 0.1 eV lower (about 14% of a typical barrier) in 24, and that much higher in 11. Only 10 of the lower ones were converged saddles that lead to the products, and those were at most 0.5 eV lower.", "As a test of the program alone, VASP made r²SCAN+rVV10 single points on the same structures for 1099 steps of smaller fragments without spin. Its barriers differed from our DFT code's by a mean 0.004 eV (0.6% of their mean size), and by at most 0.03."], "outcome": "The top is a saddle that was converged on DFT's forces, with a negative curvature along its mode. DFT relaxations from its two sides gave the structures before and after it. Those could stop at 0.05 eV/Å, so either may be a shelf and no true minimum.", "top_above_the_reactants_eV": {"rev-vdW-DF2": 0.41, "r²SCAN+rVV10": 0.43, "optB88-vdW": 0.43, "RPBE": 0.45, "range": "0.04 eV, 9% of their mean size (0.02 eV without RPBE)"}, "reaction_energy_eV": {"rev-vdW-DF2": -0.39, "r²SCAN+rVV10": -0.43, "optB88-vdW": -0.41, "RPBE": -0.31, "range": "0.12 eV, 31% of their mean size (0.04 eV without RPBE)", "signs": "agree"}, "rates": {"about": "By transition-state theory, at kT/h over the highest in free energy of the top and the two sides, with no tunnelling, diffusion or count of equivalent paths. Where two fragments meet, a constant is per site, and is to be multiplied by both coverages. The adsorbate's atoms vibrate harmonically on a rigid slab, with imaginary modes and those under 50 cm⁻¹ raised to that, which understates the entropy of what is loosely bound.", "°C": [200, 300, 400], "forward": {"rev-vdW-DF2_zero_point_change_to_the_top_eV": -0.15, "rev-vdW-DF2_prefactor_over_the_top_at_300_°C_per_s": "1.4e+13", "log10_rate_constant_per_s": {"rev-vdW-DF2": [10.2, 10.8, 11.2], "r²SCAN+rVV10": [10.1, 10.7, 11.1], "optB88-vdW": [10.0, 10.7, 11.1], "RPBE": [9.8, 10.5, 10.9], "range": [0.4, 0.3, 0.3], "range_without_RPBE": [0.2, 0.1, 0.1]}}, "backward": {"rev-vdW-DF2_zero_point_change_to_the_top_eV": -0.03, "rev-vdW-DF2_prefactor_over_the_top_at_300_°C_per_s": "3.8e+12", "log10_rate_constant_per_s": {"rev-vdW-DF2": [4.3, 5.8, 6.9], "r²SCAN+rVV10": [3.8, 5.3, 6.5], "optB88-vdW": [3.9, 5.5, 6.6], "RPBE": [4.7, 6.1, 7.1], "range": [0.9, 0.8, 0.6], "range_without_RPBE": [0.5, 0.5, 0.4]}}}, "in_rev-vdW-DF2": {"apart": {"CH3CH*": "C to 2 Al and 2 Ti; H to 1 Ti", "CH3C*": "C to 2 Al and 2 Ti", "H*": "H to 1 Al and 2 Ti"}, "along_the_path": {"before": {"eV_against_the_top_on_the_structures_mesh": -0.42, "parting_C1–H2_Å": 1.16, "bonded": "C to 2 Al and 2 Ti; H to 1 Ti"}, "top": {"eV_against_the_top_on_the_structures_mesh": 0.0, "parting_C1–H2_Å": 1.65, "bonded": "C to 2 Al and 2 Ti; H to 1 Ti"}, "after": {"eV_against_the_top_on_the_structures_mesh": -0.81, "parting_C1–H2_Å": 2.84, "bonded": "C to 2 Al and 2 Ti; H to 1 Al and 2 Ti"}}, "at_the_top": {"bonds_to_the_slab_Å": {"C1–Ti(s)": [2.13, 2.23], "C1–Al(s)": [2.14, 2.17], "H2–Ti(s)": [1.8]}, "own_bonds_Å": {"C1–C3": 1.54, "C3–H4": 1.1, "C3–H5": 1.11, "C3–H6": 1.11}, "bader_charge_e": -1.99, "bader_charges_e": {"C1": -1.54, "H2": -0.42, "C3": -0.0, "H4": 0.01, "H5": -0.02, "H6": -0.01}, "work_function_eV": {"clean": 4.29, "with_it": 4.08}, "d_band_centre_of_the_bonded_atoms_when_clean_eV": 1.13, "largest_move_of_a_slab_atom_Å": 0.13, "wavenumbers_cm-1": "925i 123 142 178 292 364 441 499 982 990 999 1348 1408 1418 1544 2835 2884 2979", "structure_Å": "C1 0.00 0.00 0.45; H2 -0.47 1.58 0.45; C3 -0.06 -0.02 1.99; H4 -0.02 -1.06 2.37; H5 -0.98 0.44 2.39; H6 0.78 0.54 2.46; Ti(s) -0.01 -1.33 -1.22; Ti(s) 0.01 1.41 -1.27; Al(s) 2.10 -0.01 0.04; Al(s) -2.13 -0.07 0.03"}}, "run_times": ["a search for a fragment's poses with the learned potential PET-MAD (90 atoms): 169 s on 16 vCPUs (AMD EPYC).", "a search for a step's saddles with the learned potential PET-MAD (90 atoms): 1,162 s on 16 vCPUs (Intel Xeon).", "rev-vdW-DF2 search for a saddle and its ends in our DFT code, with the learned potential PET-MAD choosing the steps (90 atoms): 412 s on 16 vCPUs (AMD EPYC).", "rev-vdW-DF2 relaxation of a slab in our DFT code (84 atoms): 24 s on 16 vCPUs (AMD EPYC).", "rev-vdW-DF2 single point on a slab in our DFT code, with a search for lower electronic states, 3 runs (84 to 90 atoms): 22 to 417 s each on 16 vCPUs (AMD EPYC, Intel Xeon).", "r²SCAN+rVV10 single point on a slab in our DFT code, with a search for lower electronic states, 2 runs (84 to 90 atoms): 85 to 131 s each on 16 vCPUs (AMD EPYC).", "optB88-vdW single point on a slab in our DFT code, with a search for lower electronic states, 2 runs (84 to 90 atoms): 35 to 73 s each on 16 vCPUs (AMD EPYC).", "RPBE single point on a slab in our DFT code, with a search for lower electronic states, 2 runs (84 to 90 atoms): 26 to 53 s each on 16 vCPUs (AMD EPYC, Intel Xeon).", "searches for saddles and their ends with a learned potential, and not DFT (90 atoms): 37 s on one shared H100.", "rev-vdW-DF2 force constants of an adsorbate by finite differences in our DFT code (90 atoms): 696 s on 16 vCPUs (Intel Xeon)."]}